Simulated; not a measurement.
{"formula": "LaRhIr2", "space_group": "R-3m", "property": "electric field gradients and quadrupole couplings", "method": {"name": "r²SCAN", "program": "dft", "known_error": "These runs use's own PAW data, which differ from the ground state's."}, "notes": ["The gradients are for atoms at rest. Vzz is the tensor's principal value of largest size. A coupling is the size of eQVzz/h, for the isotope's tabulated quadrupole moment Q (Stone, IAEA, INDC(NDS)-0833, 2021). A site's number counts its element's sites in the structure's order.", "Spin–orbit coupling is left out, which can move the gradients at and beside Ir. In our tests it moved some heavy elements' by next to nothing, and Bi's in Bi₂Se₃ by over half."], "caution": "Some of these results are doubtful; see the notes after them.", "values": {"sites": {"La1": {"Vzz_1e21_V_per_m2": 11.7, "asymmetry": 0.0, "isotope": "139La", "quadrupole_coupling_size_MHz": 58.3, "highest_NQR_line_MHz": 12.5}, "La2": {"Vzz_1e21_V_per_m2": -1.07, "asymmetry": 0.0, "isotope": "139La", "quadrupole_coupling_size_MHz": 5.34, "highest_NQR_line_MHz": 1.15}, "Rh1": {"Vzz_1e21_V_per_m2": -7.32, "asymmetry": 0.0}, "Rh2": {"Vzz_1e21_V_per_m2": -4.51, "asymmetry": 0.0}, "Ir": {"Vzz_1e21_V_per_m2": -18.7, "asymmetry": 0.19, "Vzz_axis": "at 40° to its shortest bond (to Rh)", "isotope": "191Ir", "quadrupole_coupling_size_MHz": 369, "highest_NQR_line_MHz": 185}}}, "structure": {"cell": {"a": 5.347, "c": 26.685}, "sites": [["La", "3a", 0, 0, 0], ["La", "6c", 0, 0, 0.1392], ["Rh", "3b", 0, 0, 0.5], ["Rh", "6c", 0, 0, 0.3322], ["Ir", "18h", 0.1657, 0.8343, 0.4136]], "relaxed_in": "r²SCAN", "starting_structure": "a guess, made by putting other elements into another crystal's structure, and relaxing or resizing it with learned potentials"}, "ground_state": {"method": "r²SCAN", "program": "dft", "energy_above_hull_meV_per_atom": 0, "magnetic_order": "none"}, "notes_on_the_results": {"notes": ["By Löwdin's projections in the DFT code, Ir's d orbitals hold 7.92 electrons, and dxy + dx²−y² − (dxz + dyz)/2 − dz² is +0.23, with z along the axis of Vzz. These counts move charge from anions to cations, so they compare only between sites with like neighbours, and to about 0.03 electron. A positive imbalance makes Vzz more positive, but uneven p orbitals, which aren't counted, often outweigh it.", "The gradient at Ir is less sure than the known error says.", "At La1, La2, Rh1 and Rh2, a coarser mesh of k-points may change the gradient by up to a quarter, or by 0.04 × 10²¹ V/m² where it is small."]}, "run_times": {"this_property": ["r²SCAN single point with electric field gradients (12 atoms, 864 k-points): 2.4 min on 4 vCPUs (Intel Xeon).", "r²SCAN single point with electric field gradients on a coarser k-mesh as a check (12 atoms, 500 k-points): 3.0 min on 4 vCPUs (Intel Xeon).", "r²SCAN single point (12 atoms, 500 k-points): 51 s on 4 vCPUs (AMD EPYC).", "Together these used 25 vCPU-minutes."]}}